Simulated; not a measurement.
{"formula": "NiMoO4·H2O", "space_group": "C2/c", "property": "Bader charges", "method": {"name": "r²SCAN+U (U = 2.4 eV on Ni and 2.7 eV on Mo), with Bader's analysis of the density", "program": "our DFT code", "known_error": "In our tests on over 100 crystals, our DFT code's and VASP's mean charges of an element differed by 0.01 e in the median, and by about 0.3 e at most, in perchlorates, where our DFT code's match a calculation with all the electrons."}, "notes": ["Sites are numbered by element in the order of the structure's list, and are given only where an element's atoms differ by 0.05 e or more.", "A Bader charge is not an oxidation state: in a salt it's usually smaller, and in an alloy it also counts how the atoms share the space.", "Our own script averages the atoms' charges, and gives any maximum of the density on a bond between two like atoms of a non-metal or metalloid to those atoms.", "The remaining notes are on the crystal's structure and ground state.", "In our tests on oxides of divalent Mn or Ni, the gap in r²SCAN with a U was mostly too narrow, by up to 1.8 eV.", "r²SCAN+U can choose the wrong magnetic order, or give one to a crystal that really has none."], "structure": {"cell": {"a": 7.071, "b": 8.534, "c": 7.778, "beta": 117.77}, "sites": [["Ni", "4a", 0, 0, 0], ["Mo", "4e", 0, 0.3193, 0.25], ["O", "4e", 0, 0.8806, 0.25], ["O", "8f", 0.1244, 0.2041, 0.1412], ["O", "8f", 0.202, 0.435, 0.4292], ["H", "8f", 0.1249, 0.1898, 0.8062]], "relaxed_in": "r²SCAN+U (U = 2.4 eV on Ni and 2.7 eV on Mo)", "starting_structure": "a calculated one from the Open Quantum Materials Database"}, "values": {"mean_charges_e": {"Ni": 1.42, "Mo": 2.77, "O": -1.1, "H": 0.64}, "charges_of_unlike_sites_e": {"O1": -1.22, "O2": -1.07, "O3": -1.06}, "mean_basin_volumes_Å3": {"Ni": 9.0, "Mo": 10.8, "O": 16.0, "H": 1.9}}, "ground_state": {"method": "r²SCAN+U", "program": "our DFT code", "energy_above_hull_meV_per_atom": 7, "magnetic_order": "antiferromagnetic"}, "run_times": {"this_property": ["Our DFT code, r²SCAN+U single point with Bader charges (18 atoms, 175 k-points, spin-polarised): 65 s on 16 vCPUs (Intel Xeon)."]}}